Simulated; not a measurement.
{"formula": "La2ScAlO6", "space_group": "P2_1/c", "property": "point defect", "of": {"defect": "Al vacancy"}, "method": {"name": "r²SCAN supercell at one k-point, searched from several starting structures in PBEsol, corrected for its size, and set against HSE06's band edges", "program": "VASP 6.6.1, with our DFT code for the band edges and the permittivity, and pydefect 0.10.1 for the correction"}, "notes": ["Charges from +3 to −3 were calculated, in a supercell of 80 atoms whose images lie 11.1 Å apart. There, at one mean-value k-point, away from Γ, VASP relaxed 55 defect structures with PBEsol, and then, with r²SCAN, the best at each charge that the defect held. A relaxation stops, often at its first step in the second functional, once it is predicted to gain under 4 meV more in the first or 8 meV in the second, and that gain is counted. One that runs out of steps may have up to 50 meV left. The size correction (after Kumagai and Oba) uses a static permittivity of 26 to 30 by axis.", "Only the nearest neighbours are listed, so longer bonds may be left out.", "The remaining notes are on the crystal's structure and ground state.", "The gap in r²SCAN is typically 20 to 30% too narrow, by our tests."], "caution": "Some of these results are doubtful; see the notes after them.", "structure": {"cell": {"a": 5.555, "b": 5.548, "c": 9.593, "beta": 125.12}, "sites": [["La", "4e", 0.257, 0.0227, 0.7509], ["Sc", "2a", 0, 0, 0], ["Al", "2d", 0.5, 0, 0.5], ["O", "4e", 0.1869, 0.0118, 0.2605], ["O", "4e", 0.2743, 0.7136, 0.0391], ["O", "4e", 0.3273, 0.2322, 0.0394]], "relaxed_in": "r²SCAN", "starting_structure": "a calculated one from the Alexandria database"}, "values": {"stable_charges": null, "transition_levels": null, "formation_energy_with_fermi_level_at_valence_band_top_eV": null, "formation_energy_with_fermi_level_in_mid_gap_eV": null}, "ground_state": {"method": "r²SCAN", "program": "our DFT code", "energy_above_hull_meV_per_atom": 17, "magnetic_order": "none"}, "notes_on_the_results": {"notes": ["The band edges are HSE06's, by our DFT code, 5.9 eV apart. Aligned by the mean electrostatic potential, HSE06's valence-band top lies 0.74 eV below r²SCAN's, and its conduction-band bottom 0.29 eV above r²SCAN's, whose gap is 4.88 eV with the supercell's settings. Unless it is said below, a deep level stays put while those edges move, so its depth changes by that edge's shift.", "The defect's levels aren't settled, since at a charge of +1 a run didn't finish or didn't settle.", "The study goes on without counting those runs of the defect, so none of the numbers below is settled. As the Fermi level rises through the gap, the defect's charge goes from +3 to +1, then −3. (+3/+1) isn't settled: at a charge of +2, its electron might trap itself in so polar a crystal, and no distortion that would trap it was calculated. Whatever that state's energy, the charges +3 and +1 cross 0.87 eV above the valence-band top and 5.04 eV below the conduction-band bottom. The charge of +1 may not be stable at all, since the state at a charge of +2 may lie lower. (+1/−3) lies 1.22 eV above the valence-band top and 4.69 eV below the conduction-band bottom. It takes more than one electron at once (negative U), and there the charge 0 lies 0.34 eV higher, −1 lies 0.10 eV higher and −2 lies 0.02 eV higher with its hole self-trapped (and its self-interaction taken out).", "At a charge of −3, its 6 nearest O (at first 1.92 Å away) move about 0.2 Å outwards. At a charge of +1, one O atom nearby moves 1.6 Å towards the site, and then has 2 O at 1.46 Å. At a charge of +3, one O atom nearby moves 1.4 Å, and then has 2 O at 1.45 to 1.47 Å, while one other O atom moves 0.7 Å, and 5 atoms have between them formed 3 O–O bonds of 1.45 to 1.49 Å.", "Formation energy, not settled: 0.90 eV with the Fermi level in mid-gap (3.15 eV at the valence-band top and −7.96 eV at the conduction-band bottom), under the conditions of growth that favour the defect most, with a chemical potential, counted from the element at 0 K, of −7.23 eV for Al, in equilibrium with O₂ gas at 1000 K and 1 bar, solid LaAlO₃ from the Materials Project and solid La₂O₃ from the Materials Project. Under the conditions that favour it least, it costs 6.99 eV more. Where the energy is below zero, the defect would form until it had moved the Fermi level. These energies put the crystal 17 meV per atom above its competing phases of other formulas, which is within the functional's error, so it is taken as level with them, which narrows the chemical potentials' range or fixes them.", "At a charge of +1 the defect can capture an electron from the conduction-band bottom, which frees 4.35 eV. Its luminescence isn't settled, since its levels aren't, so these numbers are only for information. The atoms then move, by 5.6 amu^½ Å in mass-weighted distance, and give 2.99 eV to phonons, so the emission peaks at 1.36 eV. Of that relaxation, 0.34 eV is the correction for the cell's size, mostly for the ions' polarisation beyond it. The motion and its forces are only those within the cell. By the forces that set off that motion, the phonons' mean energy is 46 meV, and so the Huang–Rhys factor is 65. That makes the band 0.88 eV wide at half its height in the cold, and 1.04 eV at 300 K. The two states' parabolas cross 0.15 eV up, which is the classical barrier to capture without light. Any error in HSE06's gap passes into these energies. This capture is at the level (+1/0), 1.56 eV above the valence-band top and 4.35 eV below the conduction-band bottom. That isn't among the levels above, since the state at a charge of 0 misses being stable by 0.34 eV where it comes nearest. In that state, with one unpaired electron and 72% of the atoms' spin on three O, one O atom nearby moves 1.0 Å, and then has 1 O at 1.41 Å.", "At a charge of +1 and 0 at least one starting structure didn't settle, or rearranged the whole cell, and is left out. At a charge of −1 or above, the vacancy's holes can bond the anions around it in many ways. So further starting structures brought those anions together, or moved one towards the empty site. The most promising new structures, if any, were also relaxed in r²SCAN, and count where it finds them clearly lower. A still lower one isn't ruled out. Much of the conduction-band bottom lies on La, whose 4f levels r²SCAN misplaces, so the defect's levels are less sure than usual.", "These further numbers aren't settled. A state at a charge of +2 isn't counted, since this method can't put a further, loosely held hole on the same footing as the trapped first one. If it is counted, then by r²SCAN's own states, at +3, +2, +1, 0, −1, −2 and −3, without the trapped one, the metastable (+3/+2) lies 0.96 eV above the valence-band top."], "on_the_method": {"known_error": "This sort of defect wasn't checked systematically, but donors' levels deeper than 0.1 eV were 0.4 eV from measured ones on average, and anion vacancies' 0.6 eV; formation energies were 0.5 eV off for Schottky and Frenkel pairs, nearly all in halides, and a like calculation of neutral oxygen vacancies was 0.8 eV off."}}, "run_times": {"this_property": ["Our DFT code, r²SCAN single point (20 atoms, 36 k-points): 9 s on 4 vCPUs (Intel Xeon).", "Our DFT code, HSE06 single point with band energies (20 atoms, 24 k-points, bands at 4 k-points): 1.7 min on 16 vCPUs (AMD EPYC).", "Our DFT code, r²SCAN single point with band energies (20 atoms, 72 k-points, bands at 4 k-points): 17 s on 4 vCPUs (Intel Xeon).", "Our DFT code, r²SCAN DFPT Γ-point phonons, permittivity and Born charges with their ground state (20 atoms, 36 k-points, further k-points of its own for the field's response): 44 s on 16 vCPUs (AMD EPYC).", "pydefect, finite-size charge corrections, 68 runs: 1 to 4 s each on 4 vCPUs, summing to 2.9 min.", "Its runs, timed or not, include those on the perfect crystal, and any on an element, but not those behind its hull of competing phases."]}}